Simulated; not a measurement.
{"formula": "La2ZnZrO6", "space_group": "R-3", "property": "orbital make-up of the electronic states", "method": {"name": "r²SCAN, with Löwdin's projections of the states", "program": "our DFT code", "known_error": "In our tests on 61 crystals, our DFT code and VASP agreed within 0.05 eV on a centre and 1 point on a share nine times in ten, but another choice of orbitals often changes a share by 10 to 60% of itself, and typically moves a centre by 0.1 eV, or by 0.3 for an early metal's d and 0.7 for a metal's p."}, "notes": ["Our DFT code projects the states on free atoms' orbitals, made orthogonal by Löwdin's method, and our own script averages over energy, so counts and shares are approximate.", "A shell's centre is the mean energy of the middle 80% of its filled states, over all its element's atoms, and its marks are the means around their 10% and 90% points. Its count includes its share of the bonds, so a formally empty shell has one too.", "What a shell has below the lowest energy that is counted, as in the 2s bands of N, O and F, is left out, so its count can be short.", "In our tests against measurement (in arXiv:1505.05245 and arXiv:2007.11150), r²SCAN put the d states of Zn and Cd 1.6 to 3.2 eV too high.", "Energies are from the valence-band top, and states are counted down to −12 eV, or −17 for Zn 3d. A shell may have gaps between its marks, so its centre is a mean and needn't be a level. Weight in a distant band can pull a mark far out, and the centre too.", "The shares of the highest filled and the lowest empty state are means over any states that are degenerate with them. Those within 0.3 eV can differ, since a flatter band nearby can outweigh that state.", "The rest of the states lies in shells that aren't named, such as most elements' outer s, or in no orbital, as between the atoms. Most metals' empty p shells aren't projected on, so their neighbours' counts and shares take in part of that weight.", "The d shell of La is wide enough to take in part of the neighbours' states, so its weight in the filled states can be too high.", "The f shell of La is empty in the free atom, so its count is mixed in from other states, and its weight in the filled states depends much on the projection.", "r²SCAN puts the empty f levels of La too low, so their share of the lowest empty states can be too high.", "The remaining notes are on the crystal's structure and ground state.", "The gap in r²SCAN is typically 20 to 30% too narrow, by our tests."], "values": {"filled_shells": {"La 5d": {"electrons_per_atom": 1.2, "centre_eV": -2.63, "lower_mark_eV": -4.3, "upper_mark_eV": -1.2}, "La 4f": {"electrons_per_atom": 0.2, "centre_eV": -1.78, "lower_mark_eV": -3.5, "upper_mark_eV": -0.7}, "Zn 3d": {"electrons_per_atom": 9.9, "centre_eV": -4.08, "lower_mark_eV": -4.8, "upper_mark_eV": -1.6}, "Zr 4d": {"electrons_per_atom": 1.8, "centre_eV": -3.07, "lower_mark_eV": -4.7, "upper_mark_eV": -1.6}, "O 2p": {"electrons_per_atom": 4.9, "centre_eV": -2.11, "lower_mark_eV": -4.2, "upper_mark_eV": -0.6}}, "shares_within_0.3_eV_of_the_valence_band_top_percent": {"O 2p": 77, "Zn 3d": 16, "La 5d": 1, "La 4f": 1, "Zr 4d": 1, "the rest": 3}, "shares_within_0.3_eV_of_the_conduction_band_bottom_percent": {"La 4f": 55, "Zr 4d": 25, "La 5d": 11, "O 2p": 6, "the rest": 3}, "shares_of_the_highest_filled_state_percent": {"O 2p": 79, "Zn 3d": 17, "La 5d": 1, "La 4f": 1, "the rest": 3}, "shares_of_the_lowest_empty_state_percent": {"La 4f": 40, "Zr 4d": 30, "La 5d": 22, "O 2p": 6, "the rest": 2}}, "structure": {"cell": {"a": 5.782, "c": 13.79}, "sites": [["La", "6c", 0, 0, 0.2462], ["Zn", "3a", 0, 0, 0], ["Zr", "3b", 0, 0, 0.5], ["O", "18f", 0.0015, 0.4097, 0.2493]], "relaxed_in": "r²SCAN", "starting_structure": "a calculated one from the Alexandria database"}, "ground_state": {"method": "r²SCAN", "program": "our DFT code", "energy_above_hull_meV_per_atom": 57, "magnetic_order": "none"}, "run_times": {"this_property": ["Our DFT code, r²SCAN single point with density of states (10 atoms, 6×6×6 k-mesh, 12×12×12 k-mesh for the density of states): 16 s on 16 vCPUs (AMD EPYC)."]}}